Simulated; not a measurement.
{"formula": "Ba2FeS3", "space_group": "Pnma", "property": "relaxed structure and formation energy", "method": {"name": "r²SCAN+rVV10", "program": "dft"}, "notes": ["A learned potential took the relaxation's first steps, and DFT finished it. No distortion of lower symmetry was looked for, except any that an order of spins or orbitals brings, so the crystal may be unstable against one.", "The hull is built from a list of measured and predicted phases of these elements, in the same method. Most of those were relaxed by a learned potential and then loosely by DFT, which in a few left the potential's cell as it was.", "In our tests the cohesive energies of 22 transition metals missed by 0.4 eV per atom on average, and a compound carries its elements' errors in proportion.", "A label such as Ba1 counts that element's sites, in the structure's order.", "The formation energy is relative to bcc Ba, ferromagnetic bcc Fe and orthorhombic S₈.", "Its gap is called direct or indirect in the zone of the magnetic cell, which is twice as large as the crystal's primitive cell and folds its bands.", "r²SCAN's large moments can open a gap in a chalcogenide or pnictide of Fe, Co or Ni that is really a metal, as FeSe is, though a real gap may also be over twice as wide.", "r²SCAN+rVV10 can choose the wrong magnetic order, or give one to a crystal that really has none.", "r²SCAN puts the magnetic metals Cr, Fe and Co too low in energy beside many of their compounds, so this crystal's energy above the hull may be too high."], "structure": {"cell": {"a": 8.638, "b": 4.284, "c": 17.022}, "sites": [["Ba", "4c", 0.0891, 0.25, 0.2093], ["Ba", "4c", 0.2505, 0.25, 0.9527], ["Fe", "4c", 0.1276, 0.25, 0.6338], ["S", "4c", 0.1726, 0.25, 0.7698], ["S", "4c", 0.3648, 0.25, 0.5688], ["S", "4c", 0.4868, 0.25, 0.1054]], "relaxed_in": "r²SCAN+rVV10", "before_relaxation": {"source": "a calculated one from the Open Quantum Materials Database", "space_group": "Pnma", "cell": {"a": 8.789, "b": 4.306, "c": 17.1}, "sites": [["Ba", "4c", 0.0872, 0.25, 0.2116], ["Ba", "4c", 0.2562, 0.25, 0.9544], ["Fe", "4c", 0.1319, 0.25, 0.6349], ["S", "4c", 0.1732, 0.25, 0.7695], ["S", "4c", 0.3627, 0.25, 0.5705], ["S", "4c", 0.4856, 0.25, 0.1051]]}}, "values": {"formation_energy_eV_per_atom": -1.83, "energy_above_hull_meV_per_atom": 21, "cohesive_energy_eV_per_atom": 4.93, "band_gap_eV": 0.7, "gap_is_direct": false, "least_direct_gap_eV": 0.75, "density_g_per_cm3": 4.5, "volume_Å3_per_atom": 26.25, "magnetic_order": "antiferromagnetic", "kind_of_order_is_decided_in_this_method": true, "net_moment_μB_per_formula_unit": 0.0, "dimensions_of_bonding": 3, "is_polar": false, "nearest_neighbours_Å": {"Fe–S": 2.33, "Ba–S": 3.08}, "neighbours": {"Ba1": "7 S at 3.13 to 3.28 Å [1 more S at 3.86 Å]", "Ba2": "7 S at 3.08 to 3.35 Å", "Fe": "4 S (1 at 2.33, 1 at 2.35 and 2 at 2.41 Å) [FeS₄ tetrahedron, angles 105 to 126°]", "S1": "1 Fe at 2.35 Å and 5 Ba (2 at 3.13, 2 at 3.14 and 1 at 3.18 Å)", "S2": "1 Fe at 2.33 Å and 5 Ba (2 at 3.08, 2 at 3.24 and 1 at 3.35 Å)", "S3": "2 Fe at 2.41 Å (126° apart) and 4 Ba (2 at 3.27, 1 at 3.28 and 1 at 3.30 Å)"}, "shortest_distances_of_other_pairs_Å": {"Ba–Fe": 3.5}, "lowest_mixture_of_other_formulas": [{"formula": "Ba7Fe6S14", "space_group": "C2/c", "share_of_atoms": 0.643, "formation_energy_eV_per_atom": -1.609, "structure_is_from": "the Materials Project"}, {"formula": "BaS", "space_group": "Fm-3m", "share_of_atoms": 0.333, "formation_energy_eV_per_atom": -2.448, "structure_is_from": "the Materials Project"}, {"formula": "Fe", "share_of_atoms": 0.024}], "energy_above_that_mixture_meV_per_atom": 21}, "notes_on_the_results": {"notes": ["Through its 7 S, Ba1 shares faces with 2 Ba, edges with 7 Ba and 4 Fe, and corners with 7 Ba. Through its 7 S, Ba2 shares edges with 11 Ba and 3 Fe, and corners with 3 Ba and 4 Fe. Through its 4 S, Fe shares edges with 7 Ba, and corners with 4 Ba and 2 Fe (Fe–S–Fe 126°).", "Another structure of this formula, one from the Materials Project in space group Pnma too but with its atoms arranged differently, lies 10 meV per atom below the crystal. That structure has a formation energy of −1.839 eV per atom and 26.5 Å³ per atom, and is listed with 24 atoms in its primitive cell. On its own mesh of k-points, that structure's gap is 0.8 eV in r²SCAN+rVV10 (a full calculation may find another magnetic order, and a gap that differs by about 1 eV)."], "on_the_method": {"known_error": "On compounds with a large volume per atom in our tests, it missed measured formation enthalpies by 0.06 eV per atom and volumes by 1.7% on average. Its competing phases and elements may have used any of our builds. Put on one zero, their energies agreed within 0.13 meV per atom in nine of ten, but about one magnetic run in fifty ended in another state."}}, "run_times": {"relaxation_and_ground_state": ["The learned potential PET-OMat, first guess at the structure, which DFT may not use (24 atoms): 10 s on 4 vCPUs (AMD EPYC).", "r²SCAN+rVV10 single point, 15 runs (spin-polarised): from 9 s (24 atoms, 16 k-points, light settings) to 54 s (48 atoms, 36 k-points) on 16 vCPUs, summing to 5.0 min.", "r²SCAN+rVV10 single point (24 atoms, 16 k-points, light settings): 12 s on 4 vCPUs (Intel Xeon).", "r²SCAN+rVV10 relaxation, 2 runs (spin-polarised): 28 s (24 atoms, 36 k-points, 6 steps) and 53 s (48 atoms, 18 k-points, 5 steps) on 16 vCPUs (AMD EPYC).", "r²SCAN+rVV10 single point with band energies, 2 runs (48 atoms, 36 k-points, spin-polarised): 75 s (bands at 20 k-points) and 2.9 min (bands at 63 k-points) on 16 vCPUs (AMD EPYC).", "Together these used 2.8 vCPU-hours."]}}